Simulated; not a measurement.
{"formula": "CsThBS4", "space_group": "P2_1/m", "property": "electric field gradients and quadrupole couplings", "method": {"name": "r²SCAN+rVV10", "program": "dft", "known_error": "In our tests on 74 crystals, 83 quadrupole couplings of various elements lay typically 10% from the measured ones, and within 25% four times in five, though small ones can be far off."}, "notes": ["The gradients are for atoms at rest. Vzz is the tensor's principal value of largest size. A coupling is the size of eQVzz/h, for the isotope's tabulated quadrupole moment Q (Stone, IAEA, INDC(NDS)-0833, 2021). A site's number counts its element's sites in the structure's order.", "Spin–orbit coupling is left out, which can move the gradients at and beside Th. In our tests it moved some heavy elements' by next to nothing, and Bi's in Bi₂Se₃ by over half.", "We haven't compared a gradient at Th with measurement, so the known error doesn't cover it.", "The remaining notes are on the crystal's structure and ground state.", "The gap in r²SCAN+rVV10 is typically 20 to 30% too narrow, by our tests."], "caution": "Some of these results are doubtful; see the notes after them.", "values": {"sites": {"Cs": {"Vzz_1e21_V_per_m2": 7.42, "asymmetry": 0.27, "isotope": "133Cs", "quadrupole_coupling_size_MHz": 0.615, "highest_NQR_line_MHz": 0.131}, "Th": {"Vzz_1e21_V_per_m2": -29.7, "asymmetry": 0.65, "isotope": "229Th", "quadrupole_coupling_size_MHz": 2231, "highest_NQR_line_MHz": 625}, "B": {"Vzz_1e21_V_per_m2": 0.36, "asymmetry": 0.82, "Vzz_axis": "at 89° to its shortest bond (to S)", "isotope": "11B", "quadrupole_coupling_size_MHz": 0.356, "highest_NQR_line_MHz": 0.197}, "S1": {"Vzz_1e21_V_per_m2": 7.31, "asymmetry": 0.23, "isotope": "33S", "quadrupole_coupling_size_MHz": 12.3, "highest_NQR_line_MHz": 6.18}, "S2": {"Vzz_1e21_V_per_m2": 11.0, "asymmetry": 0.22, "isotope": "33S", "quadrupole_coupling_size_MHz": 18.4, "highest_NQR_line_MHz": 9.3}, "S3": {"Vzz_1e21_V_per_m2": 8.31, "asymmetry": 0.09, "isotope": "33S", "quadrupole_coupling_size_MHz": 13.9, "highest_NQR_line_MHz": 6.98}}}, "structure": {"cell": {"a": 5.996, "b": 6.489, "c": 9.158, "beta": 105.02}, "sites": [["Cs", "2e", 0.2394, 0.25, 0.4308], ["Th", "2e", 0.6889, 0.25, 0.9543], ["B", "2e", 0.1465, 0.25, 0.824], ["S", "2e", 0.171, 0.25, 0.0433], ["S", "2e", 0.8399, 0.25, 0.6966], ["S", "4f", 0.3149, 0.0065, 0.7884]], "relaxed_in": "r²SCAN+rVV10", "starting_structure": "a calculated one from the Alexandria database"}, "ground_state": {"method": "r²SCAN+rVV10", "program": "dft", "energy_above_hull_meV_per_atom": 0, "magnetic_order": "none"}, "notes_on_the_results": {"notes": ["By Löwdin's projections, B's p orbital along the axis of Vzz holds 0.75 electrons, and the two across it 0.79 each on average. These counts move charge from anions to cations, so they compare only between sites with like neighbours, and to about 0.03 electron. In our tests an imbalance of under 0.2 electron followed the gradient poorly.", "Where the asymmetry is near 1, Vzz's sign and axis say little."]}, "run_times": {"this_property": ["r²SCAN+rVV10 single point with electric field gradients (14 atoms, 120 k-points): 10 s on 16 vCPUs (Intel Xeon).", "r²SCAN+rVV10 single point (14 atoms, 120 k-points): 12 s on 16 vCPUs (Intel Xeon).", "Together these used 5.9 vCPU-minutes."]}}